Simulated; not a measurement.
{"formula": "Ni5Si2", "space_group": "Cccm", "property": "electric field gradients and quadrupole couplings", "method": {"name": "r²SCAN", "program": "our DFT code", "known_error": "In our tests on 74 crystals, 83 quadrupole couplings of various elements lay typically 10% from the measured ones, and within 25% four times in five, though small ones can be far off."}, "notes": ["The gradients are for atoms at rest. Vzz is the tensor's principal value of largest size. A coupling is the size of eQVzz/h, for the isotope's tabulated quadrupole moment Q (Stone, IAEA, INDC(NDS)-0833, 2021). A site's number counts its element's sites in the structure's order."], "caution": "Some of these results are doubtful; see the notes after them.", "structure": {"cell": {"a": 5.655, "b": 11.014, "c": 4.868}, "sites": [["Ni", "4a", 0, 0, 0.25], ["Ni", "8h", 0, 0.2291, 0.25], ["Ni", "8l", 0.1609, 0.4068, 0], ["Si", "8l", 0.2336, 0.617, 0]], "relaxed_in": "r²SCAN", "starting_structure": "a calculated one from the Alexandria database"}, "values": {"sites": {"Ni1": {"Vzz_1e21_V_per_m2": -1.83, "asymmetry": 0.48, "Vzz_axis": "along c (towards a neighbouring Ni)", "isotope": "61Ni", "quadrupole_coupling_size_MHz": 7.17, "highest_NQR_line_MHz": 3.72}, "Ni2": {"Vzz_1e21_V_per_m2": 4.02, "asymmetry": 0.96, "Vzz_axis": "at 34° to its shortest bond (to Si)", "isotope": "61Ni", "quadrupole_coupling_size_MHz": 15.8, "highest_NQR_line_MHz": 9.01}, "Ni3": {"Vzz_1e21_V_per_m2": -4.04, "asymmetry": 0.81, "Vzz_axis": "at 48° to its shortest bond (to Si)", "isotope": "61Ni", "quadrupole_coupling_size_MHz": 15.8, "highest_NQR_line_MHz": 8.73}, "Si": {"Vzz_1e21_V_per_m2": -2.07, "asymmetry": 0.06}}}, "ground_state": {"method": "r²SCAN", "program": "our DFT code", "energy_above_hull_meV_per_atom": 45, "magnetic_order": "none"}, "notes_on_the_results": {"notes": ["By Löwdin's projections, Ni1's d orbitals hold 8.91 electrons, and dxy + dx²−y² − (dxz + dyz)/2 − dz² is −0.03, with z along the axis of Vzz; Ni2's d orbitals hold 8.91 electrons, and dxy + dx²−y² − (dxz + dyz)/2 − dz² is +0.06, with z along the axis of Vzz; Ni3's d orbitals hold 8.91 electrons, and dxy + dx²−y² − (dxz + dyz)/2 − dz² is 0.00, with z along the axis of Vzz. These counts move charge from anions to cations, so they compare only between sites with like neighbours, and to about 0.03 electron. A positive imbalance makes Vzz more positive, but uneven p orbitals, which aren't counted, often outweigh it.", "The gradient at Ni1, Ni2 and Ni3 is less sure than the known error says. In our repeats of gradients over 0.3 × 10²¹ V/m² that passed our other checks, our DFT code's and VASP's sizes differed by over a quarter at 17 of 48 sites of Ni and 12 of 44 of Ir, against 4% of all others.", "At Si, a coarser mesh of k-points may change the gradient by up to a quarter, or by 0.04 × 10²¹ V/m² where it is small.", "Where the asymmetry is near 1, Vzz's sign and axis say little.", "The remaining notes are on the crystal's structure and ground state.", "Another structure of this formula, one built by analogy with a form of Ni₅Ge₂, in space group P6_3cm, lies 40 meV per atom below the crystal."]}, "run_times": {"this_property": ["Our DFT code, r²SCAN single point with electric field gradients, 2 runs (14 atoms): 17 s (640 k-points) and 28 s (1,152 k-points) on 16 vCPUs (AMD EPYC).", "Our DFT code, r²SCAN single point (14 atoms, 640 k-points): 19 s on 16 vCPUs (AMD EPYC).", "Together these used 17 vCPU-minutes."]}}